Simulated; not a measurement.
{"material": "amorphous SiO₂/largely crystalline HfO₂ with an oxide layer of 75% Y and 25% B", "family": "dipole layers between amorphous silica and largely crystalline hafnia", "design": {"dopant": "Y", "codopant": "B", "share": 25}, "added_cations_1e14_per_cm2": {"B": 1.81, "Y": 5.44}, "method": "Learned potentials made this structure. NEP89 quenched the two films, and PET-MAD relaxed them, and then, with every mass set to 25 u, melted the middle of the stack at 5000 K, held it at 3200 K for 4.5 ps, cooled it to 1400 K in 9 ps and then to 100 K, and relaxed it. r²SCAN at 500 eV (PAW, Γ point, dipole correction) then relaxed it for up to 12 steps, towards 0.12 eV/Å. Atoms tagged 0 stayed where the potentials put them, and those tagged 2 moved as one body. The undoped stacks' and crystalline oxides' values were calculated beforehand in the DFT code, with the same PAW files. A threshold shift is the vacuum step of a blank, which is the same stack with a layer of HfO₂, less this stack's.", "check_against_measurements": "This method missed its check: for six elements, differences between mean shifts were 0.32 V off, where 0.25 was allowed and predicting no change gives 0.44. That supports a large change's direction, and not its size. The other quantities are unchecked. No measured shift was compared for B. Measured with Y alone, in other stacks: −0.14 V for 0.1 nm of its oxide, and −0.22 V for 0.7 nm (Zheng et al., IEEE Transactions on Electron Devices, 2022).", "limits": "There is no silicon channel, gate metal or fixed charge, and the layer was put at the interface by hand. The potentials have no explicit long-range electrostatics. PET-MAD's energies favour large dipoles more than r²SCAN's do, so it probably exaggerates differences between layers. The slab's free faces can set its gap. The melt's height is fixed by an assumed volume for each oxide, which the added thickness mostly repeats.", "note": "This is one small glass. Its step scatters from glass to glass by 0.6 to 1.2 V, depending on the layer, so only the mean of many is a prediction. A state's shares are as the DFT code divides it among the atoms, and another division would give other shares.", "zero_of_the_shifts": "The blank only adds HfO₂ to HfO₂, which should shift nothing, yet its vacuum step lies 0.26 ± 0.05 V from that of the stack with no layer, for an unknown cause. So the zero of these shifts is unsure by about that much, and those from the blank were mostly more negative than the measured ones.", "threshold_shift_of_all_cells_V": {"mean": -0.289, "standard_error": 0.069, "cells": 127, "mean_from_the_stack_with_no_layer": -0.021}, "r2SCAN": {"vacuum_step_hafnia_less_silica_eV": 0.721, "slab_gap_eV": 3.237, "highest_filled_state_shares": {"O": 0.96, "Si": 0.0, "Hf": 0.04, "Y": 0.0, "B": 0.0}, "lowest_empty_state_shares": {"O": 0.68, "Si": 0.26, "Hf": 0.0, "Y": 0.06, "B": 0.0}, "threshold_shift_V": -2.365, "largest_force_left_eV_per_angstrom": 0.106, "dopants": {"B": {"effective_coordination_number": 2.98, "oxygen_bond_angstrom": 1.378, "share_of_its_oxygens_on_Si": 0.0, "share_of_its_oxygens_on_Hf": 0.5}, "Y": {"effective_coordination_number": 4.91, "oxygen_bond_angstrom": 2.228, "share_of_its_oxygens_on_Si": 0.16, "share_of_its_oxygens_on_Hf": 0.58}}, "Si_O_Si_bridges": 47, "oxygens_on_one_Si": 2, "O_O_bonds": 0}, "structure_from_the_learned_potentials": {"cell_angstrom": [10.5, 10.5, 29.0], "elements": "O Si Si O O Si Si O O Si O O Si O O O O O Si O O O O O O O O O Si O O Si O O O Si Si O O O Si O O O Si O O Si O O Si Si Si O Si O O O O Si O O Si Si Si O Si Si O O O O O O Hf O Hf Hf O O O O Hf Hf O Hf O O O O O O Hf Hf O O Hf Hf O O Hf O O Hf Hf O O O O Hf Hf O O Hf O O Hf O O O O O Hf O O Hf O Hf O Hf O O O O Hf O O O Hf O O O O Hf Y O O O O O O O Y O Y B Y O B O O Y Y O", "tags": "01110100000101101000111101010101000000001111011110100011100101011101100111221122212122111222121122112212222111121121112212121211122222121122112111111111111111111111", "positions_angstrom": [[0.079, 10.281, 7.615], [7.536, 2.821, 11.488], [7.236, 5.672, 10.643], [1.191, 3.647, 9.78], [1.404, 2.57, 7.411], [6.572, 3.354, 8.98], [5.028, 10.358, 6.979], [2.867, 2.865, 5.301], [10.083, 4.404, 7.634], [9.795, 4.608, 6.023], [2.537, 8.238, 8.383], [7.655, 2.563, 9.9], [1.362, 2.436, 5.789], [8.922, 8.543, 11.929], [7.421, 0.664, 14.492], [9.0, 10.304, 5.456], [4.421, 8.357, 10.28], [5.268, 10.115, 8.558], [1.043, 3.939, 8.211], [8.203, 4.44, 5.672], [8.47, 9.272, 9.219], [5.919, 6.406, 11.271], [0.779, 2.287, 11.902], [0.145, 8.54, 10.033], [4.459, 1.349, 6.675], [0.062, 10.385, 12.481], [0.972, 0.906, 5.399], [4.244, 0.609, 10.783], [0.024, 10.211, 5.977], [1.506, 4.882, 12.091], [4.045, 9.175, 6.446], [4.612, 2.186, 10.913], [6.815, 3.069, 7.455], [0.403, 8.743, 5.456], [2.076, 5.134, 7.816], [9.358, 0.05, 8.667], [3.682, 5.298, 8.038], [0.218, 3.483, 5.262], [10.279, 6.094, 5.573], [7.656, 1.917, 5.336], [4.444, 6.8, 10.706], [0.811, 7.558, 12.53], [8.397, 6.738, 10.236], [3.296, 3.004, 11.409], [0.621, 7.326, 6.196], [4.013, 5.654, 9.618], [2.062, 1.9, 17.946], [5.164, 9.828, 10.15], [6.413, 9.843, 11.117], [2.228, 7.192, 5.985], [10.218, 8.793, 12.901], [4.264, 2.882, 6.147], [7.805, 0.562, 6.201], [8.265, 0.832, 7.746], [10.125, 1.176, 11.583], [5.136, 2.82, 9.532], [6.765, 4.936, 9.273], [6.435, 10.212, 6.197], [4.238, 3.925, 7.404], [1.707, 6.466, 11.729], [4.31, 6.599, 7.284], [1.515, 6.536, 10.121], [3.308, 7.849, 6.994], [1.722, 3.462, 11.296], [1.142, 7.714, 9.054], [9.911, 0.855, 10.002], [7.058, 3.302, 5.884], [9.034, 8.249, 10.343], [3.345, 6.78, 11.994], [5.545, 3.432, 5.267], [0.199, 7.421, 7.781], [8.735, 1.948, 12.195], [2.513, 0.276, 16.004], [7.837, 3.593, 16.173], [4.227, 3.74, 22.212], [0.345, 3.743, 23.686], [5.824, 9.039, 19.509], [3.208, 7.227, 18.218], [5.642, 5.495, 21.729], [3.112, 5.49, 21.924], [2.786, 0.239, 23.734], [4.907, 3.74, 20.013], [6.89, 1.989, 23.312], [0.601, 5.57, 19.622], [8.364, 5.491, 21.924], [6.891, 8.989, 23.312], [7.454, 2.221, 18.54], [1.938, 8.886, 17.86], [1.888, 5.684, 17.945], [8.036, 7.239, 23.736], [5.596, 3.743, 23.684], [5.639, 1.993, 21.727], [1.825, 3.776, 17.234], [1.642, 8.988, 23.314], [3.971, 10.339, 14.07], [9.627, 3.83, 20.062], [1.641, 5.489, 23.314], [4.228, 7.24, 22.213], [9.754, 5.636, 18.097], [9.723, 7.265, 20.11], [1.641, 1.989, 23.312], [0.345, 0.243, 23.686], [1.794, 0.147, 19.707], [9.478, 3.74, 22.212], [9.477, 7.242, 22.212], [0.344, 7.245, 23.688], [0.39, 1.994, 21.728], [0.037, 3.536, 16.456], [9.737, 0.115, 20.08], [8.451, 7.223, 18.34], [5.715, 5.588, 19.607], [3.114, 8.989, 21.924], [4.475, 8.966, 17.988], [8.896, 3.729, 18.045], [8.036, 0.239, 23.735], [3.17, 4.383, 15.888], [8.47, 0.37, 18.519], [1.586, 3.772, 19.437], [2.786, 7.237, 23.737], [3.113, 1.992, 21.923], [6.963, 7.325, 19.697], [8.363, 8.991, 21.924], [3.249, 0.232, 18.135], [2.787, 3.739, 23.738], [1.811, 7.264, 19.848], [9.477, 0.241, 22.211], [4.413, 0.199, 20.048], [5.706, 1.874, 19.523], [6.953, 0.185, 19.895], [4.226, 0.241, 22.211], [5.594, 0.244, 23.685], [0.392, 5.495, 21.73], [8.363, 1.991, 21.922], [5.594, 7.243, 23.688], [0.657, 8.911, 19.618], [0.391, 8.993, 21.728], [4.828, 5.732, 14.824], [4.428, 7.235, 20.029], [6.892, 5.489, 23.314], [5.642, 8.993, 21.729], [3.167, 6.854, 15.989], [7.287, 5.06, 18.453], [8.037, 3.739, 23.737], [0.772, 1.924, 19.642], [0.625, 9.433, 16.185], [9.212, 0.235, 16.419], [9.856, 8.761, 18.015], [7.68, 4.45, 11.686], [2.125, 9.006, 14.527], [9.883, 1.895, 18.258], [7.756, 6.988, 16.426], [5.982, 2.316, 11.939], [5.932, 0.042, 13.165], [4.824, 5.89, 17.835], [8.911, 2.028, 15.25], [3.687, 5.605, 15.622], [4.081, 7.822, 14.207], [6.065, 8.632, 14.217], [2.879, 10.133, 14.852], [7.307, 9.213, 17.874], [9.775, 8.744, 14.44], [7.713, 9.103, 15.586], [6.446, 5.292, 16.338], [4.76, 1.493, 17.865]]}, "structure_after_r2SCAN": {"cell_angstrom": [10.5, 10.5, 29.0], "elements": "O Si Si O O Si Si O O Si O O Si O O O O O Si O O O O O O O O O Si O O Si O O O Si Si O O O Si O O O Si O O Si O O Si Si Si O Si O O O O Si O O Si Si Si O Si Si O O O O O O Hf O Hf Hf O O O O Hf Hf O Hf O O O O O O Hf Hf O O Hf Hf O O Hf O O Hf Hf O O O O Hf Hf O O Hf O O Hf O O O O O Hf O O Hf O Hf O Hf O O O O Hf O O O Hf O O O O Hf Y O O O O O O O Y O Y B Y O B O O Y Y O", "tags": "01110100000101101000111101010101000000001111011110100011100101011101100111221122212122111222121122112212222111121121112212121211122222121122112111111111111111111111", "positions_angstrom": [[0.079, 10.281, 7.615], [7.595, 2.798, 11.482], [7.289, 5.65, 10.642], [1.208, 3.617, 9.767], [1.404, 2.57, 7.411], [6.612, 3.34, 8.99], [5.028, 10.358, 6.979], [2.867, 2.865, 5.301], [10.083, 4.404, 7.634], [9.795, 4.608, 6.023], [2.537, 8.238, 8.383], [7.714, 2.557, 9.887], [1.362, 2.436, 5.789], [8.961, 8.544, 11.903], [7.778, 0.436, 14.394], [9.0, 10.304, 5.456], [4.482, 8.324, 10.25], [5.268, 10.115, 8.558], [1.043, 3.939, 8.211], [8.203, 4.44, 5.672], [8.504, 9.242, 9.178], [5.969, 6.385, 11.255], [0.847, 2.228, 11.87], [0.173, 8.528, 10.022], [4.459, 1.349, 6.675], [0.13, 10.342, 12.455], [0.972, 0.906, 5.399], [4.298, 0.572, 10.777], [0.024, 10.211, 5.977], [1.558, 4.831, 12.057], [4.045, 9.175, 6.446], [4.678, 2.14, 10.926], [6.815, 3.069, 7.455], [0.403, 8.743, 5.456], [2.076, 5.134, 7.816], [9.358, 0.05, 8.667], [3.682, 5.298, 8.038], [0.218, 3.483, 5.262], [10.279, 6.094, 5.573], [7.656, 1.917, 5.336], [4.5, 6.772, 10.675], [0.858, 7.5, 12.407], [8.442, 6.719, 10.219], [3.347, 2.964, 11.37], [0.621, 7.326, 6.196], [4.062, 5.623, 9.596], [2.503, 1.597, 17.81], [5.209, 9.807, 10.147], [6.518, 9.81, 11.022], [2.228, 7.192, 5.985], [10.308, 8.724, 12.827], [4.264, 2.882, 6.147], [7.805, 0.562, 6.201], [8.265, 0.832, 7.746], [10.182, 1.135, 11.567], [5.187, 2.787, 9.535], [6.817, 4.922, 9.266], [6.435, 10.212, 6.197], [4.238, 3.925, 7.404], [1.771, 6.403, 11.677], [4.31, 6.599, 7.284], [1.551, 6.488, 10.068], [3.308, 7.849, 6.994], [1.777, 3.412, 11.276], [1.154, 7.692, 9.053], [9.943, 0.827, 9.987], [7.058, 3.302, 5.884], [9.056, 8.236, 10.324], [3.402, 6.705, 11.932], [5.545, 3.432, 5.267], [0.199, 7.421, 7.781], [8.804, 1.919, 12.153], [2.77, 0.005, 15.818], [8.233, 3.323, 15.991], [4.598, 3.401, 22.017], [0.716, 3.404, 23.492], [6.196, 8.713, 19.337], [3.576, 6.904, 18.036], [6.014, 5.156, 21.535], [3.484, 5.151, 21.729], [3.158, -0.1, 23.54], [5.273, 3.407, 19.792], [7.262, 1.65, 23.118], [0.984, 5.245, 19.434], [8.735, 5.152, 21.73], [7.263, 8.65, 23.118], [7.82, 1.933, 18.38], [2.315, 8.569, 17.668], [2.279, 5.342, 17.762], [8.407, 6.9, 23.542], [5.967, 3.404, 23.49], [6.011, 1.654, 21.532], [2.232, 3.448, 17.043], [2.013, 8.649, 23.119], [4.222, 10.097, 13.889], [9.989, 3.526, 19.868], [2.013, 5.15, 23.12], [4.599, 6.902, 22.019], [10.142, 5.316, 17.89], [10.093, 6.929, 19.913], [2.012, 1.65, 23.118], [0.717, -0.096, 23.491], [2.164, -0.193, 19.523], [9.85, 3.401, 22.018], [9.849, 6.903, 22.018], [0.716, 6.906, 23.494], [0.762, 1.655, 21.534], [0.458, 3.176, 16.269], [10.118, -0.224, 19.887], [8.825, 6.886, 18.178], [6.077, 5.26, 19.412], [3.485, 8.65, 21.73], [4.861, 8.621, 17.783], [9.272, 3.428, 17.899], [8.408, -0.1, 23.54], [3.528, 4.091, 15.649], [8.826, 0.091, 18.389], [1.953, 3.451, 19.248], [3.157, 6.898, 23.542], [3.484, 1.653, 21.729], [7.324, 6.994, 19.514], [8.734, 8.652, 21.73], [3.627, -0.109, 17.971], [3.158, 3.4, 23.543], [2.186, 6.94, 19.654], [9.848, -0.098, 22.017], [4.77, -0.13, 19.841], [6.063, 1.546, 19.328], [7.311, -0.118, 19.742], [4.598, -0.098, 22.017], [5.966, -0.094, 23.49], [0.764, 5.156, 21.535], [8.735, 1.652, 21.728], [5.966, 6.904, 23.493], [1.024, 8.58, 19.438], [0.763, 8.654, 21.534], [5.191, 5.493, 14.629], [4.795, 6.894, 19.825], [7.263, 5.15, 23.119], [6.013, 8.654, 21.535], [3.505, 6.555, 15.81], [7.668, 4.762, 18.258], [8.408, 3.4, 23.542], [1.166, 1.594, 19.462], [0.93, 9.134, 16.06], [9.54, -0.06, 16.309], [10.23, 8.402, 17.821], [7.741, 4.43, 11.673], [2.405, 8.72, 14.344], [10.261, 1.59, 18.091], [8.105, 6.715, 16.244], [6.054, 2.28, 11.927], [6.225, -0.127, 13.159], [5.2, 5.562, 17.622], [9.326, 1.752, 15.148], [4.048, 5.318, 15.419], [4.403, 7.59, 14.093], [6.361, 8.44, 14.114], [3.13, 9.866, 14.667], [7.68, 8.907, 17.76], [9.978, 8.56, 14.364], [7.994, 8.856, 15.53], [6.83, 5.007, 16.141], [5.19, 1.087, 17.637]]}, "run_times": ["melt and quench of 2 cells with the learned potential PET-MAD, 64 runs (164 atoms): 1,966 to 5,581 s each on 4 vCPUs (AMD EPYC, Intel Xeon).", "r²SCAN relaxation, 127 runs (164 atoms): 121 to 955 s each on 16 vCPUs (AMD EPYC, Intel Xeon).", "HSE06 single point, 4 runs (164 atoms): 541 to 671 s each on 16 vCPUs (AMD EPYC)."]}